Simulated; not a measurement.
{"material": "amorphous Hf₃₆Ta₂₉Al₁₈Zr₁₇ oxide", "nominal_atomic_percent": {"Al": 5.89, "Hf": 11.78, "O": 67.27, "Ta": 9.49, "Zr": 5.56}, "how_its_cells_were_made": "The learned potential PET-MAD-S 1.6 cooled 6 melts of about 102 atoms (starting temperature 4200 to 4500 K) at 91 to 99 K/ps, with its pressure corrected to DFT's, to 45% of their starting temperature, and then to 300 K in a few ps. VASP, in r²SCAN+rVV10 without spin, then relaxed each glass's atoms and volume at 0 K. Springs kept the hot anions from pairing. So fast a quench leaves more disorder than a real glass has, and the composition may really crystallise or unmix.", "cell": "Number 3 of 6. One cell's values scatter about the glass's.", "atoms_in_the_cell": {"Al": 6, "Hf": 12, "O": 70, "Ta": 10, "Zr": 6}, "structure": {"method": "A learned potential's quench, last relaxed in r²SCAN+rVV10 by our DFT code.", "cubic_cell_side_angstrom": 10.751, "positions_angstrom": {"Al": [[1.12, 2.2, 1.37], [3.42, 8.63, 6.83], [2.37, 10.58, 4.87], [9.6, 1.07, 2.74], [7.89, 9.58, 7.05], [9.76, 9.82, 4.43]], "Hf": [[1.37, 10.35, 10.43], [10.74, 4.25, 3.88], [0.56, 2.55, 7.41], [3.53, 4.66, 2.09], [6.87, 1.94, 7.94], [4.5, 9.67, 9.98], [5.13, 5.95, 5.14], [5.72, 3.92, 10.16], [6.91, 0.49, 0.75], [1.49, 4.77, 10.19], [6.75, 8.08, 0.97], [3.4, 7.82, 1.89]], "O": [[10.42, 10.23, 2.74], [2.25, 0.85, 1.55], [6.89, 8.25, 7.67], [5.36, 10.65, 8.33], [6.49, 4.96, 3.74], [5.54, 0.48, 3.74], [4.73, 7.77, 0.12], [7.05, 5.67, 6.19], [9.35, 2.72, 8.24], [1.78, 8.12, 6.53], [6.55, 7.41, 4.45], [4.35, 7.93, 5.54], [4.17, 2.73, 2.57], [2.77, 9.23, 0.48], [3.39, 9.84, 3.58], [0.6, 3.05, 5.39], [8.85, 4.39, 2.57], [8.81, 0.62, 4.28], [5.41, 1.51, 6.37], [1.28, 3.17, 9.09], [0.41, 0.54, 7.56], [3.84, 8.41, 8.5], [7.85, 4.2, 0.26], [7.59, 2.79, 6.08], [7.68, 6.48, 1.97], [10.68, 4.71, 7.27], [2.5, 4.91, 6.28], [6.02, 6.0, 9.7], [6.51, 9.58, 10.33], [6.83, 9.92, 5.44], [2.71, 6.18, 0.87], [9.32, 9.23, 6.02], [7.62, 1.34, 9.75], [2.05, 6.1, 8.66], [3.27, 10.36, 6.42], [2.07, 3.62, 1.05], [2.95, 0.33, 9.27], [2.07, 4.21, 3.6], [0.22, 1.3, 0.06], [9.21, 9.46, 8.38], [7.9, 0.58, 6.93], [0.05, 2.38, 2.76], [9.15, 4.85, 5.02], [9.34, 8.16, 3.72], [3.8, 4.53, 9.97], [0.7, 10.09, 5.17], [6.93, 3.93, 8.39], [5.28, 8.42, 2.39], [10.46, 7.39, 7.46], [0.94, 9.11, 8.92], [0.58, 6.03, 4.9], [10.67, 6.16, 10.32], [4.84, 6.1, 7.38], [8.64, 1.49, 1.35], [2.65, 2.26, 6.88], [4.52, 3.98, 5.04], [10.34, 6.31, 2.2], [10.66, 8.92, 0.44], [4.95, 2.37, 8.89], [2.77, 1.46, 4.32], [10.37, 3.96, 0.39], [1.57, 8.11, 2.78], [8.44, 7.28, 10.66], [6.2, 2.48, 0.91], [3.94, 6.26, 3.32], [8.54, 5.98, 8.35], [4.84, 0.22, 1.01], [7.12, 2.38, 3.51], [7.56, 9.66, 1.86], [5.44, 4.76, 1.37]], "Ta": [[9.18, 5.59, 0.78], [2.81, 3.33, 5.18], [6.75, 6.45, 7.96], [1.09, 6.16, 6.67], [6.97, 3.77, 2.29], [10.63, 8.28, 2.23], [4.0, 1.11, 7.78], [7.0, 1.17, 5.08], [3.9, 0.92, 2.59], [0.21, 9.45, 7.09]], "Zr": [[9.93, 7.84, 9.35], [9.31, 2.44, 10.3], [8.64, 4.38, 6.97], [8.13, 6.3, 3.96], [5.41, 9.14, 4.27], [3.95, 6.47, 9.3]]}}, "density": {"method": "The volume that VASP's r²SCAN+rVV10 gave after the learned potential's quench.", "known_error": "It was 4% from the measured density (root mean square) in 45 oxide glasses and dense films.", "g_per_cm3": 7.72}, "thermal_conductivity": {"method": "Calculated by the harmonic theory of Allen and Feldman, in r²SCAN+rVV10 without spin, by our plane-wave PAW DFT code. That relaxed the cell's atoms again at its volume, to 0.003 eV/Å, and found its force constants by perturbation theory, at 500 eV and Γ. They were interpolated to 4×4×4 wavevectors, with the long-ranged forces of the Born charges. A mode's diffusivity sums its couplings to the others by the heat flux, and we gave that sum's delta function a Gaussian's standard deviation of 1.2 meV, which is four spacings of the lower half of the modes. The modes have Bose–Einstein statistics, and the structure is frozen at every temperature. Anharmonicity, the long free paths of sound waves, any electrons' heat and a film's interfaces are left out.", "known_error": "It usually reads low, and it failed its check on films. For about 55 bulk oxide glasses at room temperature, it gave a median 0.8 of the measured value, and 0.65 to 1.1 for eight in ten. About a quarter of those were measured as diffusivities, which we multiplied by our own heat capacities. For 19 oxide and nitride films the median was 0.8 too, but that range was 0.5 to 1.6, and it predicted the changes between one laboratory's films no better than assuming none. In–Zn and In–Ga–Zn oxides read 0.45 to 0.75, and no oxide of Hf or Zr could be checked. Other temperatures are nearly unchecked, and the cold values can be much lower still, as Si₃N₄'s was at 100 K.", "at_300_k_w_per_m_k": 0.902, "along_x_y_and_z_at_300_k_w_per_m_k": [0.887, 0.929, 0.89], "by_temperature_w_per_m_k": {"100 K": 0.418, "150 K": 0.596, "200 K": 0.731, "250 K": 0.83, "300 K": 0.902, "400 K": 0.994, "500 K": 1.05, "600 K": 1.08}}, "dielectric_response": {"method": "Perturbation theory in r²SCAN+rVV10 by our DFT code, on a shifted 2×2×2 mesh, with the ions' part from the harmonic modes at Γ. One soft mode can dominate that part in a cell.", "known_error": "These weren't themselves checked against measurements. In 356 oxide cells both constants were a median 2% above those of a method in VASP, whose static constant erred by about 25% against measured oxides. That one was 1.6 to 1.8 times too high for five of nine films with much La or Zr, and only 0.4 to 0.6 of the four highest measured constants, those of Nb₂O₅, SrTa₂O₆, LaLuO₃ and a bismuth borate.", "electronic_dielectric_constant": 4.39, "static_dielectric_constant": 22.3, "mean_born_charges_e": {"Al": 3.13, "Hf": 5.13, "O": -2.44, "Ta": 5.94, "Zr": 5.18}}, "run_times": ["r²SCAN+rVV10 relaxation, perturbation theory with a field and Allen–Feldman sums in our DFT code (104 atoms): 714 s on 16 vCPUs (AMD EPYC)."]}